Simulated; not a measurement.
{"formula": "AgCuFeF6", "space_group": "C2/c", "property": "electronic permittivity and Born charges", "method": {"name": "HSE06 perturbation theory, with the ions held, on the structure from r²SCAN+U (U = 2.5 eV on Fe), in its magnetic order", "program": "dft", "known_error": "In our tests of HSE06 on 15 magnetic insulators, beside four in which it gave no value or didn't finish, the electronic permittivity was typically 6% from the measured one, and no crystal's mean error was much over 10%, except in two compounds of Eu, whose values were 20 and 51% too high."}, "notes": ["The indices and the reflectance, at normal incidence, hold well below the gap and above the vibrations, and the polarisability is by Clausius and Mossotti's relation. A single permittivity is a mean over directions, and the single index and the reflectance follow from the mean electronic permittivity. The principal indices are listed lowest first, and the birefringence is their spread.", "Tensors have x along a and y in the plane of a and b, and a Born tensor is that of the atom at its site's listed position, with a row for each direction of the field. An element's sites are numbered in the structure's order.", "The structure's stability wasn't tested in HSE06.", "The remaining notes are on the crystal's structure and ground state.", "r²SCAN+U can choose the wrong magnetic order, or give one to a crystal that really has none."], "caution": "Some of these results are doubtful; see the notes after them.", "structure": {"cell": {"a": 5.482, "b": 8.914, "c": 10.154, "beta": 91.49}, "sites": [["Ag", "4a", 0, 0, 0], ["Cu", "4e", 0, 0.3313, 0.25], ["Fe", "4e", 0, 0.6687, 0.25], ["F", "8f", 0.1275, 0.4955, 0.3538], ["F", "8f", 0.1527, 0.192, 0.8663], ["F", "8f", 0.1896, 0.181, 0.3444]], "relaxed_in": "r²SCAN+U (U = 2.5 eV on Fe)", "starting_structure": "a calculated one from the Alexandria database"}, "values": {"electronic_permittivity": 2.51, "refractive_index": 1.58, "principal_refractive_indices": [1.542, 1.593, 1.619], "birefringence": 0.076, "reflectance_below_the_gap": 0.051, "electronic_polarisability_Å3_per_formula_unit": 9.92, "electronic_permittivity_tensor": [[2.5, 0, 0.06], [0, 2.62, 0], [0.06, 0, 2.41]], "born_charges_e": [{"site": "Ag", "mean": 1.38, "tensor": [[1.27, 0, 0], [0.04, 1.36, -0.01], [-0.02, -0.1, 1.5]]}, {"site": "Cu", "mean": 2.09, "tensor": [[2.26, 0, 0.12], [0, 2.48, 0], [0.12, 0, 1.55]]}, {"site": "Fe", "mean": 3.35, "tensor": [[3.57, 0, -0.01], [0, 3.62, 0], [0.13, 0, 2.85]]}, {"site": "F1", "mean": -1.12, "tensor": [[-0.91, 0.12, -0.31], [0.07, -1.53, 0.09], [-0.34, 0.07, -0.93]]}, {"site": "F2", "mean": -1.15, "tensor": [[-1.12, 0.19, 0.01], [0.23, -1.21, 0.45], [-0.04, 0.49, -1.11]]}, {"site": "F3", "mean": -1.14, "tensor": [[-1.52, 0.25, 0.24], [0.16, -1.0, 0.3], [0.26, 0.24, -0.9]]}]}, "ground_state": {"method": "r²SCAN+U", "program": "dft", "energy_above_hull_meV_per_atom": 41, "magnetic_order": "antiferromagnetic"}, "notes_on_the_results": {"notes": ["Where the gap without exact exchange is narrow or closed, as it is here, HSE06's electronic permittivity can be far off.", "The remaining notes are on the crystal's structure and ground state.", "The crystal's relaxation began in space group P-31c with 18 atoms in the primitive cell, and didn't keep that symmetry.", "The crystal has moments on Cu, which has no U, and in our tests on such compounds the gap in r²SCAN+U was typically a third of HSE06's."]}, "run_times": {"this_property": ["HSE06 single point (36 atoms, 16 k-points, spin-polarised): 3.0 min on 16 vCPUs (Intel Xeon).", "HSE06 DFPT permittivity and Born charges with their ground state (36 atoms, 16 k-points, further k-points of its own for the field's response, spin-polarised): 43 min on 32 vCPUs (Intel Xeon).", "Together these used 24 vCPU-hours."]}}